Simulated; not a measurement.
{"title": "Selective deposition: the packing of a layer of BuSH [butanethiol] on dried amorphous SiO₂, with strained, exposed Si and 1.4 free OH per nm²", "series": [{"series": "Selective deposition: a layer of BuSH [butanethiol] on each surface", "what_changes": "the surface"}, {"series": "Selective deposition: a layer of each inhibitor on dried amorphous SiO₂, with strained, exposed Si and 1.4 free OH per nm²", "what_changes": "the inhibitor"}], "layer": "a layer of C₄H₉S and H from BuSH, held by S–Si bonds, in which each molecule has opened one of the face's own bonds", "equation": "BuSH → C₄H₉S* + H*", "notation": "A star marks what is bound to the surface. The bonds to the face that are named or listed are only those of each molecule's largest fragment.", "method": {"slab": "The slab was cut from a glass that the learned potential PET-MAD-S 1.6 quenched from the melt, and that r²SCAN+rVV10 relaxed to zero stress. Its lower part is held, and the cut bonds there are capped with H or OH. That potential chose which silanols to condense, and annealed the top, and r²SCAN+rVV10 then chose among several forms. For this record DFT relaxed all but the 34 held atoms of the slab's 95 (Si₂₉H₈O₅₈), in a periodic cell of 12.05 by 12.04 Å at 91° (1.45 nm²) that is 30 Å high.", "dft": "Plane-wave PAW DFT, with a cutoff of 540 eV (around which the plane waves fade out), the Γ point alone, Gaussian smearing of 0.01 eV and a dipole correction. Each gas is one molecule in a box, at the same cutoff. Structures were converged on r²SCAN+rVV10's own forces, nearly always to 0.04 eV/Å, and to 0.1 unless a doubt says otherwise, by our optimiser, in which a learned potential only chooses the next point. Each energy is then a single point with a search for lower electronic states, magnetic ones included. The values in HSE06-D3(BJ), optB88-vdW, rev-vdW-DF2 and ωB97M-V are such single points on r²SCAN+rVV10's structures, and not those methods' own minima or saddles.", "form": "Its form is the product of a first reaction on the clean face: scission of its S–H bond. Each molecule adds across a bond of the face's, which opens. The first takes the best of those, which may be a strained one.", "search": "Molecules were added one at a time, from 189 starts in all, which the potential PET-MAD (PET-MAD-S 1.6, learned from r²SCAN without spin), with D3(BJ) added, relaxed and ranked. In that search each took the lowest site that was left, and the earlier ones kept theirs, though DFT may have preferred other sites at each coverage. The best were also annealed from 450 K with a second learned potential. At each listed coverage DFT took a few steps from the best few of each search, and relaxed the lowest. A lower packing may exist."}, "known_errors": ["This method's transition states missed our check against measurements: r²SCAN+rVV10 put 18 of 19, mostly of small molecules on silicon and metals, lower against the gas than experiments do, and was off by 0.38 eV on average (76% of their mean size, or 3.7 decades in a rate at 250 °C), and rev-vdW-DF2 by 0.30 eV (59%). A second check judged r²SCAN+rVV10's mean errors by pass marks that we fixed beforehand. Its measurements are mostly of small molecules, and its desorptions mostly of weakly bound ones, near 200 K. The 55 free-energy barriers to desorption from metals were 22% off, mostly too high, which passes, but is no better than guessing one value for all (rev-vdW-DF2 was 30% off, mostly too low, and misses). Without Au and Ag r²SCAN+rVV10's error is 32%, which would miss. The 31 on bare oxides and graphite were 18% off, which passes (rev-vdW-DF2 was 29% off, and misses). The 20 prefactors of desorption were 1.5 decades off, mostly too high, which only just passes, but is no better than guessing one value for all. The 16 free-energy barriers to a first reaction on metals were 26% off, mostly too low, which misses (rev-vdW-DF2 was 26% off, mostly too low, and misses). The 14 free-energy barriers to a layer's decomposition on metals were 51% off, mostly too high, which misses, and is no better than guessing one value for all (rev-vdW-DF2 was 50% off, and misses). The worst was four times too high, in a perfect layer that left its fragments no free site, and 3 more layers gave no value. The 10 chances that a precursor reacts at a collision were 4.2 decades off, too high in 8, which misses, and is no better than guessing one value for all (rev-vdW-DF2 was 4.0 decades off, too high in 8, and misses). About half of those references are our estimates from the dose that saturates a face, whereas the calculation is for its best site. The 12 chances that H₂ or CH₄ reacts at a collision with a metal were 1.6 decades off, too high in 12, which passes (rev-vdW-DF2 was 1.0 decades off, too high in 10, and passes). The 43 full layers' densities were 27% off, which misses. On metals the outcome was right for 42 of 43 molecules that react on heating, and 18 of 27 that leave whole, which misses. Another 5 of its slowest cases hadn't ended. No rate was checked for a precursor of Mo, Ru or Hf, on a native oxide, or for any precursor on a layer.", "Of 30 random early layers that were searched again, twice as hard and from another seed, 28 (nine on conductors) were compared in r²SCAN+rVV10, as the other two had since been given another form. The full layer's count changed in 10 (36%), by one molecule in seven and by two in three, so its density is rough. At the same coverage the mean energy of adding moved by 0.05 eV on average (4% of its mean size), either way. The first molecule's moved by over 0.1 eV in five, and by 0.69 eV (32%) at most.", "This is one patch of 1.5 nm² of one glass, whose sites differ from each other and from other patches'. It has strained small rings, and hollows about 5 Å deep. Its two silanols are a vicinal pair, with no hydrogen bond. One top Si is strongly flattened, and may be unusually reactive.", "Every molecule takes one form, that of the first on the clean face, and counts only if it lies about as close to the face as that. Later reactions, such as further bonds to the face or cross-links, are left out, as are the barriers to adding each molecule. The cell holds a whole number of molecules, so the density comes in steps of 0.69 per nm². A real layer has disorder and gaps that so small a cell can't show.", "Energies are electronic ones, extrapolated to no smearing, with no zero-point, thermal or entropy terms and no spin–orbit coupling. They hold for this slab and coverage, and the slab's size wasn't varied for this case.", "These are calculated steps on ideal slabs, and no forecast of whether or where a film grows, even where the methods agree. A rule that we built on such steps called 22 of 50 published cases of selective deposition rightly (44%), where always saying “no selectivity” gets 25.", "The dried SiO₂ slab isn't in its lowest form. The values here count from the slab as it was prepared, unless they say otherwise."], "doubts": ["Some of these results are doubtful; see the notes after them."], "coverages": {"about": "An energy of adding is the equation's, for each molecule that was added since the row before, and is negative where that is favourable. Heights are those of each molecule's top atom above the clean face's four highest heavy atoms. The hidden share and the widest opening (a circle's diameter) are of the molecules' van der Waals spheres, seen from straight above. The spacing is the mean distance to the nearest molecule's foot. Charges are Bader's, for each molecule's largest fragment. All but the energies are r²SCAN+rVV10's.", "in_order": [{"molecules": 0, "per_nm2": 0.0, "protons_on_the_face": {"O–H": 2}, "dipole_e_Å": -0.41, "levels_from_the_vacuum_eV": {"highest_filled": -8.0, "lowest_empty": -2.2}}, {"molecules": 1, "per_nm2": 0.7, "is": "the full layer", "energy_of_adding_eV": {"r²SCAN+rVV10": -2.75, "rev-vdW-DF2": -2.45, "optB88-vdW": -2.73, "HSE06-D3(BJ)": -2.92, "ωB97M-V": -2.71}, "bonds_to_the_face": {"S–Si": {"for_each_molecule": 1.0, "mean_Å": 2.1}}, "heights_Å": [1.2], "spacing_Å": 12.0, "hidden_share": 0.27, "widest_opening_Å": 7.6, "charge_e": -0.68, "protons_on_the_face": {"O–H": 3}, "dipole_e_Å": -0.44, "levels_from_the_vacuum_eV": {"highest_filled": -6.79, "lowest_empty": -2.0}}, {"molecules": 2, "per_nm2": 1.4, "is": "one more than the full layer", "bonds_to_the_face": {"S–Si": {"for_each_molecule": 1.0, "mean_Å": 2.11}}, "heights_Å": [3.6, 4.3], "spacing_Å": 4.7, "hidden_share": 0.48, "widest_opening_Å": 7.0, "charge_e": -0.67, "protons_on_the_face": {"O–H": 4}, "dipole_e_Å": -0.28, "levels_from_the_vacuum_eV": {"highest_filled": -6.2, "lowest_empty": -1.6}}]}, "full_layer": {"criterion": "By our own criterion the layer is full once further molecules would each gain over 1.3 eV less than the first, on average. That includes 0.8 eV, as its first molecule lies deeper than in the separate calculation on the clean face. The rest is the least limit that we use.", "molecules": 1, "per_nm2": 0.7, "count_by_each_method_among_the_listed_coverages": {"r²SCAN+rVV10": 1, "rev-vdW-DF2": 2, "optB88-vdW": 1, "HSE06-D3(BJ)": 1, "ωB97M-V": 1}}, "values": [{"quantity": "the energy of adding the first molecule", "eV": {"r²SCAN+rVV10": -2.75, "rev-vdW-DF2": -2.45, "optB88-vdW": -2.73, "HSE06-D3(BJ)": -2.92, "ωB97M-V": -2.71}, "agreement": "The slab's 5 methods with dispersion agree on the sign, and span 0.47 eV, or 17% of r²SCAN+rVV10's value."}], "structure": {"about": "The full layer as r²SCAN+rVV10 relaxed it, in Å, without the hydrogens on carbon. The vacuum lies along +z.", "cell_in_the_plane": [[12.05, 0.0], [-0.18, 12.04]], "molecules": ["C 15.84 3.72 15.52; C 15.22 2.33 15.56; C 13.71 2.42 15.76; C 13.02 1.07 15.91; S 11.23 1.29 16.33; H 7.93 11.11 15.00"], "atoms_of_the_face_that_they_are_bonded_to": "Si 10.32 0.99 14.47; O 7.01 10.85 15.07"}, "notes_on_the_results": {"doubts": ["The layer that we call full hides 27% of the face, not counting the face's own groups, and has an opening 7.6 Å wide. One more molecule can be added, and only our criterion on its energy stops the layer there.", "Its first molecule's energy is -2.75 eV in r²SCAN+rVV10, where the separate calculation of its reactions on the clean face gave -2.00, at another site or in another pose or cell."]}, "run_times": ["search for a layer's packing with the learned potential PET-MAD and D3(BJ), 3 runs (110 to 140 atoms): 356 to 418 s each on 32 vCPUs (Intel Xeon).", "r²SCAN+rVV10 relaxation, with the learned potential PET-MAD choosing the steps, 2 runs (95 atoms): 20 to 248 s each on 16 vCPUs (AMD EPYC).", "r²SCAN+rVV10 single point, with a search for lower electronic states, 4 runs (95 to 125 atoms): 41 to 52 s each on 16 vCPUs (AMD EPYC).", "anneals by molecular dynamics, and relaxations with a learned potential, and not DFT, 2 runs (110 to 125 atoms): 133 to 194 s each on one shared H100.", "r²SCAN+rVV10 start of a relaxation, with the learned potential PET-MAD choosing the steps, 10 runs (110 to 125 atoms): 34 to 165 s each on 16 vCPUs (AMD EPYC, Intel Xeon).", "r²SCAN+rVV10 relaxation of a molecule in the DFT code, with the learned potential PET-MAD choosing the steps (15 atoms): 24 s on 8 vCPUs (AMD EPYC).", "r²SCAN+rVV10 single point of a molecule in the DFT code, with a search for lower electronic states (15 atoms): 27 s on 8 vCPUs (AMD EPYC).", "rev-vdW-DF2 single point, with a search for lower electronic states, 4 runs (95 to 125 atoms): 34 to 131 s each on 16 vCPUs (AMD EPYC, Intel Xeon).", "optB88-vdW single point, with a search for lower electronic states, 4 runs (95 to 125 atoms): 86 to 194 s each on 16 vCPUs (Intel Xeon).", "HSE06-D3(BJ) single point, with a search for lower electronic states, 4 runs (95 to 125 atoms): 290 to 622 s each on 16 vCPUs (Intel Xeon).", "ωB97M-V single point, with a search for lower electronic states, 4 runs (95 to 125 atoms): 369 to 1,525 s each on 16 vCPUs (AMD EPYC, Intel Xeon).", "rev-vdW-DF2 single point of a molecule in the DFT code, with a search for lower electronic states (15 atoms): 24 s on 8 vCPUs (AMD EPYC).", "optB88-vdW single point of a molecule in the DFT code, with a search for lower electronic states (15 atoms): 21 s on 8 vCPUs (AMD EPYC).", "HSE06-D3(BJ) single point of a molecule in the DFT code, with a search for lower electronic states (15 atoms): 27 s on 8 vCPUs (AMD EPYC).", "ωB97M-V single point of a molecule in the DFT code, with a search for lower electronic states (15 atoms): 72 s on 8 vCPUs (AMD EPYC)."]}